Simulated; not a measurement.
{"formula": "Hg3ZrSe2Br6", "space_group": "P2_1/c", "property": "refractive index and optical absorption", "method": {"name": "r²SCAN+rVV10 by independent particles, moved to HSE06's gap, without excitons, local fields, phonons or spin–orbit coupling", "program": "dft", "known_error": "In our tests on 54 crystals with direct gaps over 1.2 eV, it missed the refractive index measured below the gap by 3% on average, while Abbe numbers were about a quarter too high, and absorption near the edge was often only half the measured."}, "notes": ["Local fields would lower the index and the absorption most for light polarised perpendicular to its layers. In our tests on four layered semiconductors, that index less the one within the layers was 0.2 to 0.6 too high, so a large birefringence may be half the real one, and a small one many times too small or of the wrong sign. If p, d or f levels of Hg form a band edge, spin–orbit coupling mixes them, which can brighten a weak or forbidden transition, though not one that parity forbids.", "The onsets share the error of HSE06's gap. In our tests on 150 semiconductors to which it gave 1 to 4 eV, HSE06 missed the measured gap by 0.3 eV on average, and was up to about 1 eV too narrow in ionic ones.", "Coordinates of k are in the reciprocal axes of the conventional cell.", "The remaining notes are on the crystal's structure and ground state.", "The gap of a halide in r²SCAN+rVV10 is typically 25 to 35% too narrow, by our tests."], "values": {"refractive_index_at_long_wavelengths": 2.35, "electronic_permittivity": 5.52, "refractive_index_at_589_nm": 2.51, "refractive_index_at_589_nm_by_polarisation": {"at 16° from a": 2.42, "at 14° from c": 2.55, "along b": 2.56}, "birefringence_at_long_wavelengths": 0.112, "birefringence_at_589_nm": 0.136, "abbe_number": 10, "onset_of_direct_absorption_at_1_per_μm_eV": 3.27, "onset_above_band_gap_eV": 0.23, "onset_of_direct_absorption_at_10_per_μm_eV": 3.56, "direct_absorption_at_589_nm_per_μm": 0, "efficiency_of_an_ideal_solar_cell_0.5_μm_thick_by_direct_absorption_percent": 2.2}, "structure": {"cell": {"a": 6.949, "b": 7.567, "c": 13.576, "beta": 92.65}, "sites": [["Hg", "2a", 0, 0, 0], ["Hg", "4e", 0.0067, 0.1931, 0.2645], ["Zr", "2d", 0.5, 0, 0.5], ["Se", "4e", 0.1702, 0.5451, 0.6687], ["Br", "4e", 0.1724, 0.6456, 0.9378], ["Br", "4e", 0.3557, 0.0547, 0.6729], ["Br", "4e", 0.3688, 0.1953, 0.9342]], "relaxed_in": "r²SCAN+rVV10", "starting_structure": "a measured one from the Crystallography Open Database"}, "ground_state": {"method": "r²SCAN+rVV10", "program": "dft", "energy_above_hull_meV_per_atom": 0, "magnetic_order": "none"}, "notes_on_the_results": {"notes": ["Every transition is moved up by 0.64 eV, which makes the least direct gap 3.24 eV, as in HSE06. The band gap in HSE06 is 3.04 eV, and without phonons nothing is absorbed between the two.", "The transition across r²SCAN+rVV10's least direct gap, at the zone-boundary point k = (0.5, 0.5, −0.5), is forbidden or nearly so: its Kane energy 2|p|²/m is under 0.01 eV. The first transition at that point whose mean Kane energy is 1 eV or more lies 0.39 eV higher.", "The polarisations' onsets lie close together: their spread, from where one reaches 1 per μm to where all do, is 0.03 eV.", "Up to 10 eV, the mean ε₂, smoothed by 0.1 eV, has peaks of 8.7 at 4.1 eV and 5.1 at 7.0 eV.", "Sunlight (AM1.5G) offers 1.6 mA/cm² above the band gap of 3.04 eV, of which a film 500 nm thick on a mirror, with no reflection at its front, absorbs 0.9 by direct transitions. With only the radiative loss of a perfect absorber with that gap, a film's efficiency would be 2.2%."]}, "run_times": {"this_property": ["HSE06 single point with band energies (24 atoms, 18 k-points, bands at 8 k-points): 59 s on 32 vCPUs (AMD EPYC).", "r²SCAN+rVV10 single point with independent-particle optics (24 atoms, 24 k-points, 281 bands, k·p interpolation between the k-points): 61 s on 16 vCPUs (AMD EPYC).", "r²SCAN+rVV10 single point with independent-particle optics (24 atoms, 24 k-points, 1 k-point for the optics, 63 empty bands): 40 s on 16 vCPUs (AMD EPYC).", "Together these used 58 vCPU-minutes."]}}